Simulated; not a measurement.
{"formula": "Nb3Cr8Al", "space_group": "R3m", "property": "electric field gradients and quadrupole couplings", "method": {"name": "r²SCAN", "program": "dft", "known_error": "In our tests on 74 crystals, 83 quadrupole couplings of various elements lay typically 10% from the measured ones, and within 25% four times in five, though small ones can be far off."}, "notes": ["The gradients are for atoms at rest. Vzz is the tensor's principal value of largest size. A coupling is the size of eQVzz/h, for the isotope's tabulated quadrupole moment Q (Stone, IAEA, INDC(NDS)-0833, 2021). A site's number counts its element's sites in the structure's order.", "The remaining notes are on the crystal's structure and ground state.", "r²SCAN puts the magnetic metals Cr, Fe and Co too low in energy beside many of their compounds, so one that has been made can seem unstable, most of all where that element is among its competing phases."], "caution": "Some of these results are doubtful; see the notes after them.", "values": {"sites": {"Nb1": {"Vzz_1e21_V_per_m2": -2.79, "asymmetry": 0.0, "isotope": "93Nb", "quadrupole_coupling_size_MHz": 21.6, "highest_NQR_line_MHz": 3.59}, "Nb2": {"Vzz_1e21_V_per_m2": -0.3, "asymmetry": 0.0, "isotope": "93Nb", "quadrupole_coupling_size_MHz": 2.33, "highest_NQR_line_MHz": 0.389}, "Nb3": {"Vzz_1e21_V_per_m2": 2.7, "asymmetry": 0.0, "isotope": "93Nb", "quadrupole_coupling_size_MHz": 20.9, "highest_NQR_line_MHz": 3.49}, "Cr1": {"Vzz_1e21_V_per_m2": -2.58, "asymmetry": 0.0, "isotope": "53Cr", "quadrupole_coupling_size_MHz": 9.37, "highest_NQR_line_MHz": 4.68}, "Cr2": {"Vzz_1e21_V_per_m2": -1.37, "asymmetry": 0.0, "isotope": "53Cr", "quadrupole_coupling_size_MHz": 4.99, "highest_NQR_line_MHz": 2.49}, "Cr3": {"Vzz_1e21_V_per_m2": -2.59, "asymmetry": 0.92, "isotope": "53Cr", "quadrupole_coupling_size_MHz": 9.39, "highest_NQR_line_MHz": 5.31}, "Cr4": {"Vzz_1e21_V_per_m2": 2.37, "asymmetry": 0.79, "isotope": "53Cr", "quadrupole_coupling_size_MHz": 8.61, "highest_NQR_line_MHz": 4.73}, "Al": {"Vzz_1e21_V_per_m2": -0.16, "asymmetry": 0.0, "Vzz_axis": "along c (towards a neighbouring Nb)", "isotope": "27Al", "quadrupole_coupling_size_MHz": 0.577, "highest_NQR_line_MHz": 0.173}}}, "structure": {"cell": {"a": 4.849, "c": 23.775}, "sites": [["Nb", "3a", 0, 0, 0], ["Nb", "3a", 0, 0, 0.1264], ["Nb", "3a", 0, 0, 0.503], ["Cr", "3a", 0, 0, 0.314], ["Cr", "3a", 0, 0, 0.8137], ["Cr", "9b", 0.1664, 0.8336, 0.8979], ["Cr", "9b", 0.1675, 0.8325, 0.3962], ["Al", "3a", 0, 0, 0.6263]], "relaxed_in": "r²SCAN", "starting_structure": "a calculated one from the Materials Project"}, "ground_state": {"method": "r²SCAN", "program": "dft", "energy_above_hull_meV_per_atom": 195, "magnetic_order": "none"}, "notes_on_the_results": {"notes": ["By Löwdin's projections, Al's p orbital along the axis of Vzz holds 0.84 electrons, and the two across it 0.83 each on average. These counts move charge from anions to cations, so they compare only between sites with like neighbours, and to about 0.03 electron. In our tests an imbalance of under 0.2 electron followed the gradient poorly.", "At Nb1, Nb2, Nb3, Cr1, Cr2, Cr3 and Cr4, a coarser mesh of k-points may change the gradient by up to a quarter, or by 0.04 × 10²¹ V/m² where it is small.", "Where the asymmetry is near 1, Vzz's sign and axis say little."]}, "run_times": {"this_property": ["r²SCAN single point with electric field gradients (12 atoms, 1,323 k-points): 21 s on 16 vCPUs (AMD EPYC).", "r²SCAN single point with electric field gradients (12 atoms, 500 k-points): 34 s on 4 vCPUs (AMD EPYC).", "r²SCAN single point (12 atoms, 500 k-points): 45 s on 4 vCPUs (AMD EPYC).", "Together these used 11 vCPU-minutes."]}}